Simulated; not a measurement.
{"formula": "Ca4GaSnN2", "space_group": "Amm2", "property": "electric field gradients and quadrupole couplings", "method": {"name": "r²SCAN", "program": "dft", "known_error": "In our tests on 74 crystals, 83 quadrupole couplings of various elements lay typically 10% from the measured ones, and within 25% four times in five, though small ones can be far off."}, "notes": ["The gradients are for atoms at rest. Vzz is the tensor's principal value of largest size. A coupling is the size of eQVzz/h, for the isotope's tabulated quadrupole moment Q (Stone, IAEA, INDC(NDS)-0833, 2021). A site's number counts its element's sites in the structure's order.", "Spin–orbit coupling is left out, which can move the gradients at and beside Sn. In our tests it moved some heavy elements' by next to nothing, and Bi's in Bi₂Se₃ by over half."], "structure": {"cell": {"a": 4.837, "b": 3.497, "c": 19.779}, "sites": [["Ca", "2a", 0, 0, 0], ["Ca", "2a", 0, 0, 0.1649], ["Ca", "2b", 0.5, 0, 0.3995], ["Ca", "2b", 0.5, 0, 0.564], ["Ga", "2a", 0, 0, 0.8257], ["Sn", "2b", 0.5, 0, 0.7472], ["N", "2a", 0, 0, 0.5848], ["N", "2b", 0.5, 0, 0.9798]], "relaxed_in": "r²SCAN", "starting_structure": "a calculated one from the Open Quantum Materials Database"}, "values": {"sites": {"Ca1": {"Vzz_1e21_V_per_m2": -4.92, "asymmetry": 0.27, "isotope": "43Ca", "quadrupole_coupling_size_MHz": 4.85, "highest_NQR_line_MHz": 1.03}, "Ca2": {"Vzz_1e21_V_per_m2": 5.0, "asymmetry": 0.54, "isotope": "43Ca", "quadrupole_coupling_size_MHz": 4.93, "highest_NQR_line_MHz": 1.02}, "Ca3": {"Vzz_1e21_V_per_m2": 4.94, "asymmetry": 0.41, "isotope": "43Ca", "quadrupole_coupling_size_MHz": 4.87, "highest_NQR_line_MHz": 1.03}, "Ca4": {"Vzz_1e21_V_per_m2": -4.91, "asymmetry": 0.21, "isotope": "43Ca", "quadrupole_coupling_size_MHz": 4.84, "highest_NQR_line_MHz": 1.03}, "Ga": {"Vzz_1e21_V_per_m2": 5.57, "asymmetry": 0.3, "Vzz_axis": "along b", "isotope": "69Ga", "quadrupole_coupling_size_MHz": 23.0, "highest_NQR_line_MHz": 11.7}, "Sn": {"Vzz_1e21_V_per_m2": 17.1, "asymmetry": 0.07}, "N1": {"Vzz_1e21_V_per_m2": -1.08, "asymmetry": 0.39, "isotope": "14N", "quadrupole_coupling_size_MHz": 0.536, "highest_NQR_line_MHz": 0.454}, "N2": {"Vzz_1e21_V_per_m2": -1.15, "asymmetry": 0.06, "isotope": "14N", "quadrupole_coupling_size_MHz": 0.567, "highest_NQR_line_MHz": 0.433}}}, "ground_state": {"method": "r²SCAN", "program": "dft", "energy_above_hull_meV_per_atom": 88, "magnetic_order": "none"}, "notes_on_the_results": {"notes": ["By Löwdin's projections, Ga's p orbital along the axis of Vzz holds 0.64 electrons, and the two across it 0.75 each on average. These counts move charge from anions to cations, so they compare only between sites with like neighbours, and to about 0.03 electron. In our tests an imbalance of under 0.2 electron followed the gradient poorly.", "At Ca1, Ca2, Ca3, Ca4, Sn, N1 and N2, a coarser mesh of k-points may change the gradient by up to a quarter, or by 0.04 × 10²¹ V/m² where it is small."]}, "run_times": {"this_property": ["r²SCAN single point with electric field gradients, 2 runs (8 atoms): 17 s (1,120 k-points) and 24 s (2,500 k-points) on 16 vCPUs (AMD EPYC).", "r²SCAN single point (8 atoms, 560 k-points): 26 s on 4 vCPUs (AMD EPYC).", "Together these used 13 vCPU-minutes."]}}